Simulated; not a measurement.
{"formula": "Ca2CuF8", "space_group": "C2/m", "property": "magnetic ground state among collinear orders", "method": {"name": "r²SCAN", "program": "dft", "known_error": "On insulators without a U in our tests, it told rightly whether a magnet has a net moment or is an antiferromagnet in 124 of 135, missed measured ordered moments by 0.4 μB on average, and gave an order to 9 of 22 that really have none. Its competing phases and elements may have used one too. Put on one zero, their energies agreed within 0.13 meV per atom in nine of ten, but about one magnetic run in fifty ended in another state."}, "notes": ["The moments are spins alone, and a site's is that within a sphere whose radius is about 0.4 of its atom's shortest bond.", "A label such as F1 counts that element's sites, in the structure's order."], "caution": "Some of these results are doubtful; see the notes after them.", "values": {"magnetic_order": "antiferromagnetic", "kind_of_order_is_decided_in_this_method": true, "net_moment_μB_per_formula_unit": 0.0, "site_moments_μB": {"Cu": [0.6, -0.6], "F1": [0.04, -0.04], "F3": [0.12, -0.12]}, "list_of_orders": [{"order": "the ground state's order (spins opposed in all of the Cu–Cu pairs at 4.43 Å and none at 5.94 Å)", "energy_meV_per_magnetic_atom": -5.9}, {"order": "spins opposed in all of the Cu–Cu pairs at 4.43 Å and half at 5.94 Å", "energy_meV_per_magnetic_atom": -5.4}, {"order": "spins opposed in none of the Cu–Cu pairs at 4.43 Å and all at 5.94 Å", "energy_meV_per_magnetic_atom": -3.4}, {"order": "spins opposed in none of the Cu–Cu pairs at 4.43 Å and half at 5.94 Å", "energy_meV_per_magnetic_atom": -2.9}, {"order": "parallel spins", "energy_meV_per_magnetic_atom": 0}]}, "structure": {"cell": {"a": 9.458, "b": 7.185, "c": 4.435, "beta": 110.17}, "sites": [["Ca", "4i", 0.3409, 0, 0.6407], ["Cu", "2a", 0, 0, 0], ["F", "4i", 0.1124, 0, 0.7626], ["F", "4i", 0.4082, 0, 0.1903], ["F", "8j", 0.1301, 0.177, 0.2621]], "relaxed_in": "r²SCAN", "starting_structure": "a calculated one from the Alexandria database"}, "ground_state": {"method": "r²SCAN", "program": "dft", "energy_above_hull_meV_per_atom": 40}, "notes_on_the_results": {"notes": ["By their coarse meshes of k-points, the list's energies can be several meV off.", "Spins are opposed in all of the Cu–Cu pairs at 4.43 Å and in none at 5.94 Å. The spins form alternating (001) layers, 4.2 Å apart.", "This is the lowest state found from seven collinear starts. The list's distances and energies, per Cu, are from rougher runs with fewer k-points, on the structure relaxed from parallel spins. With the full k-points, and relaxed only where that promised a gain, this state lies 5.8 meV per Cu below parallel spins. Relaxing this order promised next to no gain, so its structure is the one to which the parallel start relaxed. The list leaves out further states, from −2.5 up.", "Without a U, the gap in r²SCAN of a compound with moments on an open d shell can be several times too narrow."]}}